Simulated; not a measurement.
{"formula": "Cd3BeS4", "space_group": "I-42m", "property": "point defect", "of": {"defect": "Pr on Cd's site", "site": ["Cd", "2a", 0, 0, 0]}, "method": {"name": "HSE06 supercell at one k-point, with the atoms held where r²SCAN left them after a search in PBEsol, and corrected for its size, with the 4f electrons of Pr held in the core, as many as Pr³⁺ has", "program": "VASP 6.6.1, with our DFT code for the band gap and the permittivities, and pydefect 0.10.1 for the correction", "known_error": "This sort of defect wasn't checked systematically, but donors' levels deeper than 0.1 eV were 0.3 eV from measured ones on average, and anion vacancies' 0.5 eV; any level at which the 4f shell of Pr gains or loses an electron is missing, and so is any charge that needs one."}, "notes": ["Charges from +1 to −1 were calculated, in a supercell of 48 atoms whose images lie 10.5 Å apart. There, at one mean-value k-point, away from Γ, VASP relaxed eleven defect structures with PBEsol, and then, with r²SCAN, the best at each charge that the defect held. A relaxation stops, often at its first step in the second functional, once it is predicted to gain under 4 meV more in the first or 8 meV in the second, and that gain is counted. One that runs out of steps may have up to 50 meV left. The size correction (after Kumagai and Oba) uses a static permittivity of 8.9 to 9.2 by axis. Of two sites it is on the one that is lowest at a charge of +1, by 0.20 eV in PBEsol. Its other charges were started only there, and on another site its levels may differ.", "Only the nearest neighbours are listed, so longer bonds may be left out.", "The remaining notes are on the crystal's structure and ground state.", "The gap in r²SCAN is typically 20 to 30% too narrow, by our tests."], "caution": "Some of these results are doubtful; see the notes after them.", "values": {"host_band_gap_eV": 2.71, "stable_charges": [1, 0], "transition_levels": [{"charges": "+1/0", "above_valence_band_eV": 2.67, "below_conduction_band_eV": 0.04, "kind": "shallow donor"}]}, "structure": {"cell": {"a": 5.634, "c": 11.119}, "sites": [["Cd", "2a", 0, 0, 0], ["Cd", "4d", 0, 0.5, 0.25], ["Be", "2b", 0, 0, 0.5], ["S", "8i", 0.2186, 0.2186, 0.3887]], "relaxed_in": "r²SCAN", "starting_structure": "a calculated one from the Alexandria database"}, "ground_state": {"method": "r²SCAN", "program": "our DFT code", "energy_above_hull_meV_per_atom": 32, "magnetic_order": "none"}, "notes_on_the_results": {"notes": ["VASP then ran HSE06 on two of the defect's structures and on the perfect cell, with the atoms held. Those are the states that were stable in r²SCAN or might become so, and the hybrid hasn't tested any other charge. The valence-band top is the perfect cell's highest level, moved by r²SCAN's step from its k-point to the true top, and the gap of 2.7 eV is HSE06's by our DFT code.", "As the Fermi level rises through the gap, the defect's charge goes from +1 to 0. (+1/0) is shallow: no deeper state of its electron was found, and a hydrogen-like model with a calculated band mass of 0.21 free-electron masses binds it by roughly 0.035 eV. No negative state was found to be stable in the gap.", "Counting from the valence-band top, the study from r²SCAN's energies, in the same gap, has (+1/0) shallow, about 0.035 eV from the conduction-band bottom by a hydrogen-like model.", "At a charge of +1, it has 4 S at 2.73 Å, where Cd had 4 S at 2.56 Å.", "The 4f electrons of Pr are held in the core, so any band edge, level or trapping that they would bring is left out. At a charge of −1 the extra electrons spread widely from each of the search's usual starting structures that settled in PBEsol, whose conduction band lies too low. So three distorted starting structures were relaxed again at a k-point where that band lies 0.68 eV higher. The lowest structure that kept those electrons localised was relaxed in r²SCAN at the usual k-point, and kept them there too.", "A shallow level's depth isn't the hybrid's own, since the model takes its mass and permittivity from the study in r²SCAN. HSE06 often makes so wide a gap too narrow, by a few tenths of an eV or, in the widest, by over 2 eV, so levels may lie further from one edge or both than is given, and one just inside the true gap may be missed."]}, "run_times": {"this_property": ["Our DFT code, r²SCAN single point (8 atoms, 75 k-points): 5 s on 4 vCPUs (AMD EPYC 9R45).", "Our DFT code, HSE06 single point with band energies (8 atoms, 75 k-points, bands at 2 k-points): 43 s on 16 vCPUs (Intel Xeon).", "Our DFT code, r²SCAN single point with band energies (8 atoms, 5×5×5 k-mesh, bands at 4 k-points): 8 s on 4 vCPUs (Intel Xeon Platinum 8175M).", "Our DFT code, r²SCAN DFPT Γ-point phonons, permittivity and Born charges with their ground state (8 atoms, 5×5×5 k-mesh, further k-points of its own for the field's response): 28 s on 16 vCPUs (AMD EPYC).", "pydefect, finite-size charge corrections, 13 runs: 2 to 3 s each on 4 vCPUs, summing to 31 s.", "Its runs, timed or not, include those on the perfect crystal, and the semilocal search for the defect's structures."]}}